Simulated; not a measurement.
{"material": "Au₅Sn with Pt on 6 of 20 Au sites and Zn on 1 of 4 Sn sites", "family": "alloyed compounds of solder joints and wire bonds", "design": {"compound": "Au5Sn", "pad_additive": "Pt", "pad_percent": 30, "solder_additive": "Zn", "solder_percent": 30}, "formula": "Au14Pt6Sn3Zn", "started_from": "a measured structure of the plain compound (Osada et al., Transactions of the Japan Institute of Metals, 1974; Crystallography Open Database 1510571)", "space_group_of_that_start": "R32", "method": "r²SCAN, at 0 K, with the cell and atoms relaxed and without spin–orbit coupling", "check_against_measurements": {"summary": "For plain compounds the change of volume passed its check against diffraction, where differences between two missed by 1.6 percentage points (root mean square, 106 crystals), or 2.1 for those of Fe and Co (19). So did an additive's effect on it in alloys without Fe or Co, missing by 0.8 in 10 series. The heat was compared with calorimetry on 52 crystals, and on 11 additions, whose effects it missed by 3.7 kJ for each mole of atoms, against a bar of 2.5, and the energy above rivals is unchecked.", "properties": {"change of volume": {"bar": "missed, with an error in an additive's effect of 1.01 percentage points in alloys with Fe or Co, the only ones that missed, against a bar of 1 and 1.7 for predicting no change", "least_change_taken_as_resolved": "2.2 percentage points"}, "heat of reaction": {"bar": "missed, with an error in a change of 11 kJ for each mole of atoms, against a bar of 8 and 27 for predicting no change", "least_change_taken_as_resolved": "11.1 kJ/mol of atoms"}}}, "warnings": "The compound is in the lowest of the ordered structures that were tried, which isn't always the one that is known, and it may form only when hot or under pressure. Most measured compounds of Cu, Ni, Fe and Co give out more heat than is calculated, so a positive heat needn't mean that one doesn't form. The rivals are the elements and a list of binary compounds, calculated in the same way, with no solid solutions or ternary compounds. Phonons aren't tested.", "volume_change_on_forming_from_the_solid_elements_percent": -3.43, "heat_of_formation_kJ_per_mole_of_atoms": -9.7, "energy_above_its_rivals_kJ_per_mole_of_atoms": 12.98, "rivals_lowest_mixture_by_shares_of_the_atoms": {"Au": 0.583, "Pt3Sn": 0.167, "PtSn": 0.167, "PtZn": 0.083}, "largest_move_of_an_atom_on_relaxing_angstrom": 0.56, "largest_strain_of_the_cells_shape_percent": 5.4, "passes_the_test_of_stability": false, "test_of_stability": "On relaxing, no atom moves by over 0.6 Å and the cell's shape strains by at most 12%. The crystal also lies at most 5 kJ for each mole of atoms above its rivals, or, if the compound without additives already lies above its own rivals, at most 5 kJ more than that.", "volume_cubic_angstrom_per_atom": 17.48, "density_g_per_cm3": 17.216, "structure_before_relaxing": {"cell_angstrom": [[7.5239, 0.0, 0.0], [0.7263, 7.4888, 0.0], [3.3988, 3.0852, 7.4597]], "symbols": ["Au", "Pt", "Au", "Au", "Au", "Sn", "Au", "Pt", "Au", "Au", "Au", "Sn", "Pt", "Au", "Au", "Au", "Au", "Zn", "Pt", "Au", "Au", "Pt", "Pt", "Sn"], "fractional_positions": [[0.25395, 0.25395, 0.8307], [0.24605, 0.24605, 0.1693], [0.58685, 0.41315, 0.5], [0.33157, 0.66842, 0.66315], [0.58157, 0.41842, 0.83685], [0.75, 0.75, 0.5], [0.75395, 0.75395, 0.8307], [0.74605, 0.74605, 0.1693], [0.08685, 0.91315, 0.5], [0.83158, 0.16842, 0.66315], [0.08158, 0.91842, 0.83685], [0.25, 0.25, 0.5], [0.50395, 0.00395, 0.3307], [0.49605, 0.99605, 0.6693], [0.83685, 0.16315, -0.0], [0.58157, 0.41842, 0.16315], [0.83157, 0.16843, 0.33685], [0.0, 0.5, -0.0], [0.00395, 0.50395, 0.3307], [0.99605, 0.49605, 0.6693], [0.33685, 0.66315, -0.0], [0.08158, 0.91842, 0.16315], [0.33158, 0.66843, 0.33685], [0.5, -0.0, -0.0]]}, "structure_after_relaxing": {"cell_angstrom": [[7.6132, 0.2384, 0.0216], [0.9763, 7.7188, -0.0774], [3.5626, 3.2014, 7.1452]], "symbols": ["Au", "Pt", "Au", "Au", "Au", "Sn", "Au", "Pt", "Au", "Au", "Au", "Sn", "Pt", "Au", "Au", "Au", "Au", "Zn", "Pt", "Au", "Au", "Pt", "Pt", "Sn"], "fractional_positions": [[0.20544, 0.27881, 0.88702], [0.28325, 0.25209, 0.18036], [0.58896, 0.40786, 0.48212], [0.32789, 0.65966, 0.6574], [0.58704, 0.4191, 0.81398], [0.76837, 0.75672, 0.47025], [0.75317, 0.76057, 0.81018], [0.73094, 0.75062, 0.16082], [0.10098, 0.91058, 0.47434], [0.83218, 0.16373, 0.64955], [0.07483, 0.91274, 0.82119], [0.24989, 0.25472, 0.49958], [0.51865, 0.00619, 0.37594], [0.46551, 1.02263, 0.72087], [0.8234, 0.14443, 0.00092], [0.61844, 0.42473, 0.13364], [0.87982, 0.18611, 0.293], [-0.0068, 0.53338, 0.01667], [-0.00701, 0.50402, 0.33244], [0.9919, 0.49007, 0.67886], [0.33011, 0.64942, -0.00783], [0.09147, 0.89754, 0.14852], [0.32605, 0.63387, 0.33611], [0.46547, -0.01968, 0.06431]]}, "additives_sites": "One ordered arrangement, the lowest that the learned potential PET-MAD found on relaxing candidates. It also gave the starting volume.", "run_times": ["search of arrangements with the learned potential PET-MAD (24 atoms): 90 s on 16 vCPUs (Intel Xeon).", "r²SCAN relaxation of the cell (24 atoms): 1,584 s on 16 vCPUs (AMD EPYC).", "r²SCAN relaxation of the cell (24 atoms): 2,587 s on 60 vCPUs (Intel Xeon).", "r²SCAN bands in the DFT code (24 atoms): 164 s on 60 vCPUs (Intel Xeon)."]}